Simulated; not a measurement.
{"series": "Core levels of the products of the adsorption of O3 on the bare (100) faces of cubic nitrides and carbides", "what_changes": "the compound", "about": "These values are gathered from the members' own records, and the series may have further members that aren't given here. A pair of members is compared in the methods that have both. The methods disagree on it if two put it in opposite orders, each by more than any stated margin, and it's otherwise too close to tell if one is within that margin. Signs are counted likewise. A percentage is null where the mean size is within the margin. Agreement between methods doesn't show that they're right.", "quantities": [{"quantity": "O 1s binding energy from the Fermi level, in eV", "methods_and_checks": ["Plane-wave PAW DFT in VASP 6.6.1, as the difference of total energies with and without a core hole, corrected on a surface for the hole's periodic images. Each functional takes the same structure, which r²SCAN+rVV10 in our DFT code relaxed, mostly from a learned potential's proposal. Each element's binding energies are tied to one measured line, so the functionals' agreement on their size shows little, and it's their changes between members that test them. The runs have a frozen core, and on our test molecules r²SCAN's 2p shifts of Al, Si, P and S were on average 6 to 7% larger than all-electron PySCF's, by up to 0.6 eV, and some metals' were off by as large a share or more. A small shift whose initial- and final-state parts nearly cancel can be off by a larger one. A member with unlike atoms of an element gives the sort that its note names. Unless the quantity names an element, that atom can be of another element from one member to the next, as the one that binds comes first. Outside metals each face has its own zero, its vacuum level, so a change of binding energy between faces includes that of their potentials, and spectra wouldn't show it as it stands. Members can differ in their site and coverage, and their own records have the known errors."], "members": [{"member": "bare TiN(100)", "note": "1s of O, bonded to Ti of the surface; its sort is unchecked against measurements", "r²SCAN": 528.68, "RPBE": 528.72, "PBEsol": 528.83}, {"member": "bare cubic TaN(100), distorted", "note": "1s of O, bonded to 2 Ta of the surface; its own record has a doubt; its sort is unchecked against measurements. Here the slab is probably too thin or too distorted, so Ta's lines may be off by 0.8 eV, which can be most of a shift, and others are less sure.", "r²SCAN": 530.13, "RPBE": 530.13, "PBEsol": 530.26}], "agreement": {"margin": 0.1, "all methods": {"on_each_member's_sign": {"agree": 2, "disagree": 0}, "on_each_pair's_order": {"agree": 1, "disagree": 0}}, "RPBE against r²SCAN": {"on_each_member's_sign": {"agree": 2, "disagree": 0}, "on_each_pair's_order": {"agree": 1, "disagree": 0}, "mean_difference": 0.02, "mean_absolute_difference_as_percent_of_the_mean_size": 0.0, "mean_absolute_difference_in_changes_between_members_as_percent_of_their_mean_size": 2.8}, "PBEsol against r²SCAN": {"on_each_member's_sign": {"agree": 2, "disagree": 0}, "on_each_pair's_order": {"agree": 1, "disagree": 0}, "mean_difference": 0.14, "mean_absolute_difference_as_percent_of_the_mean_size": 0.0, "mean_absolute_difference_in_changes_between_members_as_percent_of_their_mean_size": 1.4}}}, {"quantity": "shift from free O3's O bonded to O, in eV", "methods_and_checks": ["Plane-wave PAW DFT in VASP 6.6.1, as the difference of total energies with and without a core hole, corrected on a surface for the hole's periodic images. Each functional takes the same structure, which r²SCAN+rVV10 in our DFT code relaxed, mostly from a learned potential's proposal. Each element's binding energies are tied to one measured line, so the functionals' agreement on their size shows little, and it's their changes between members that test them. The runs have a frozen core, and on our test molecules r²SCAN's 2p shifts of Al, Si, P and S were on average 6 to 7% larger than all-electron PySCF's, by up to 0.6 eV, and some metals' were off by as large a share or more. A small shift whose initial- and final-state parts nearly cancel can be off by a larger one. A member with unlike atoms of an element gives the sort that its note names. Unless the quantity names an element, that atom can be of another element from one member to the next, as the one that binds comes first. Outside metals each face has its own zero, its vacuum level, so a change of binding energy between faces includes that of their potentials, and spectra wouldn't show it as it stands. Members can differ in their site and coverage, and their own records have the known errors."], "members": [{"member": "bare TiN(100)", "note": "1s of O, bonded to Ti of the surface; counted from free O3's O bonded to O; its sort is unchecked against measurements", "r²SCAN": -10.36, "RPBE": -10.23, "PBEsol": -10.04}, {"member": "bare cubic TaN(100), distorted", "note": "1s of O, bonded to 2 Ta of the surface; counted from free O3's O bonded to O; its own record has a doubt; its sort is unchecked against measurements. Here the slab is probably too thin or too distorted, so Ta's lines may be off by 0.8 eV, which can be most of a shift, and others are less sure.", "r²SCAN": -8.34, "RPBE": -8.27, "PBEsol": -8.03}], "agreement": {"margin": 0.1, "all methods": {"on_each_member's_sign": {"agree": 2, "disagree": 0}, "on_each_pair's_order": {"agree": 1, "disagree": 0}}, "RPBE against r²SCAN": {"on_each_member's_sign": {"agree": 2, "disagree": 0}, "on_each_pair's_order": {"agree": 1, "disagree": 0}, "mean_difference": 0.1, "mean_absolute_difference_as_percent_of_the_mean_size": 1.1, "mean_absolute_difference_in_changes_between_members_as_percent_of_their_mean_size": 3.0}, "PBEsol against r²SCAN": {"on_each_member's_sign": {"agree": 2, "disagree": 0}, "on_each_pair's_order": {"agree": 1, "disagree": 0}, "mean_difference": 0.315, "mean_absolute_difference_as_percent_of_the_mean_size": 3.4, "mean_absolute_difference_in_changes_between_members_as_percent_of_their_mean_size": 0.5}}}, {"quantity": "shift from the substrate's own line, of a surface atom that the species has changed, in eV", "methods_and_checks": ["Plane-wave PAW DFT in VASP 6.6.1, as the difference of total energies with and without a core hole, corrected on a surface for the hole's periodic images. Each functional takes the same structure, which r²SCAN+rVV10 in our DFT code relaxed, mostly from a learned potential's proposal. Each element's binding energies are tied to one measured line, so the functionals' agreement on their size shows little, and it's their changes between members that test them. The runs have a frozen core, and on our test molecules r²SCAN's 2p shifts of Al, Si, P and S were on average 6 to 7% larger than all-electron PySCF's, by up to 0.6 eV, and some metals' were off by as large a share or more. A small shift whose initial- and final-state parts nearly cancel can be off by a larger one. A member with unlike atoms of an element gives the sort that its note names. Unless the quantity names an element, that atom can be of another element from one member to the next, as the one that binds comes first. Outside metals each face has its own zero, its vacuum level, so a change of binding energy between faces includes that of their potentials, and spectra wouldn't show it as it stands. Members can differ in their site and coverage, and their own records have the known errors."], "members": [{"member": "bare TiN(100)", "note": "2p3/2 of surface Ti bonded to 5 N, and to O of the species; its sort is unchecked against measurements", "r²SCAN": 0.15, "RPBE": 0.06, "PBEsol": 0.0}, {"member": "bare cubic TaN(100), distorted", "note": "4f7/2 of surface Ta bonded to 4 N, and to O of the species; its own record has a doubt; its sort is unchecked against measurements. Here the slab is probably too thin or too distorted, so Ta's lines may be off by 0.8 eV, which can be most of a shift, and others are less sure.", "r²SCAN": 0.41, "RPBE": 0.26, "PBEsol": 0.21}], "agreement": {"margin": 0.1, "all methods": {"on_each_member's_sign": {"agree": 1, "disagree": 0, "too_close_to_tell": 1}, "on_each_pair's_order": {"agree": 1, "disagree": 0}}, "RPBE against r²SCAN": {"on_each_member's_sign": {"agree": 1, "disagree": 0, "too_close_to_tell": 1}, "on_each_pair's_order": {"agree": 1, "disagree": 0}, "mean_difference": -0.12, "mean_absolute_difference_as_percent_of_the_mean_size": 42.9, "mean_absolute_difference_in_changes_between_members_as_percent_of_their_mean_size": 23.1}, "PBEsol against r²SCAN": {"on_each_member's_sign": {"agree": 1, "disagree": 0, "too_close_to_tell": 1}, "on_each_pair's_order": {"agree": 1, "disagree": 0}, "mean_difference": -0.175, "mean_absolute_difference_as_percent_of_the_mean_size": 62.5, "mean_absolute_difference_in_changes_between_members_as_percent_of_their_mean_size": 19.2}}}]}